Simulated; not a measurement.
{"formula": "NbSe2S", "space_group": "P2_1/m", "property": "one free layer's structure and bands, and the energy to peel it off the crystal", "method": {"name": "r²SCAN+rVV10", "program": "dft", "known_error": "In our tests its exfoliation energies lay within the wide scatter of measurements for three crystals and 35% under the one measurement for a fourth, and of gapless layers only graphene has been compared, whose work function it put 0.3 eV too low."}, "notes": ["The layer's values leave out spin–orbit coupling.", "The shortest contact between the crystal's layers is Se–Se.", "The layer was relaxed with about 14 Å of vacuum between its images, keeping its symmetry, and wasn't tested for distortions or unstable vibrations. Its cell is converged to about 0.3% by its stress, with any steps made between relaxations in fixed cells.", "The space group and the ground state are the bulk crystal's, as are the sizes of the errors in the later notes, though their warnings about the method hold for the layer too."], "structure": {"free_layer": {"layer_group_in_its_standard_setting": "pmmn", "cell": {"a": 3.43, "b": 5.153, "gamma": 90.0}, "columns": ["element", "x", "y", "height_Å"], "atoms": [["Nb", 0.75, 0.25, -1.401], ["Nb", 0.25, 0.75, 1.401], ["Se", 0.25, 0.0105, -3.012], ["Se", 0.25, 0.4895, -3.012], ["Se", 0.75, 0.5105, 3.012], ["Se", 0.75, 0.9895, 3.012], ["S", 0.75, 0.75, -0.444], ["S", 0.25, 0.25, 0.444]], "relaxed_in": "r²SCAN+rVV10"}, "bulk_crystal": {"cell": {"a": 5.168, "b": 3.43, "c": 9.28, "beta": 98.08}, "sites": [["Nb", "2e", 0.2116, 0.25, 0.3468], ["Se", "2e", 0.0735, 0.25, 0.8259], ["Se", "2e", 0.5913, 0.25, 0.8269], ["S", "2e", 0.7379, 0.25, 0.4521]], "relaxed_in": "r²SCAN+rVV10", "starting_structure": "a calculated one from the Open Quantum Materials Database"}}, "values": {"exfoliation_energy_meV_per_Å2": 25.5, "exfoliation_energy_meV_per_atom": 57, "layer_band_gap_eV": 0.0, "layer_states_at_fermi_level_per_eV_per_atom": 0.27, "layer_work_function_eV": 4.77, "layer_magnetic_order": "none", "layer_thickness_between_outermost_nuclei_Å": 6.02, "layer_strain_when_freed_percent": {"least": -0.3, "greatest": 0.0}, "layer_spacing_in_the_crystal_Å": 9.19, "shortest_contact_between_layers_Å": 3.83}, "ground_state": {"method": "r²SCAN+rVV10", "program": "dft", "energy_above_hull_meV_per_atom": 21, "magnetic_order": "none"}, "run_times": {"this_property": ["r²SCAN+rVV10 single point, 6 runs (8 atoms): from 10 s (176 k-points, cell with vacuum) to 32 s (1,408 k-points) on 16 vCPUs (AMD EPYC), summing to 1.8 min.", "r²SCAN+rVV10 single point (8 atoms, 176 k-points, cell with vacuum): 26 s on 4 vCPUs (AMD EPYC).", "r²SCAN+rVV10 relaxation in a fixed cell, 4 runs (8 atoms, 176 k-points, cell with vacuum): from 13 s (4 steps) to 21 s (5 steps) on 16 vCPUs (AMD EPYC), summing to 60 s.", "r²SCAN+rVV10 single point with band energies (8 atoms, 176 k-points, bands at 162 k-points, cell with vacuum): 14 s on 16 vCPUs (AMD EPYC).", "Together these used 51 vCPU-minutes."]}}